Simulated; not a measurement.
{"formula": "Ni3CuGe2", "space_group": "Imma", "property": "Bader charges", "method": {"name": "r²SCAN, with Bader's analysis of the density", "program": "our DFT code", "known_error": "In our tests on over 100 crystals, our DFT code's and VASP's mean charges of an element differed by 0.01 e in the median, and by about 0.3 e at most, in perchlorates, where our DFT code's match a calculation with all the electrons."}, "notes": ["Sites are numbered by element in the order of the structure's list, and are given only where an element's atoms differ by 0.05 e or more.", "A Bader charge is not an oxidation state: in a salt it's usually smaller, and in an alloy it also counts how the atoms share the space.", "Our own script averages the atoms' charges, and gives any maximum of the density on a bond between two like atoms of a non-metal or metalloid to those atoms.", "Electrons between the atoms, as in an electride, count as an atom's unless the density has a maximum there."], "values": {"mean_charges_e": {"Ni": -0.13, "Cu": 0.1, "Ge": 0.14}, "charges_of_unlike_sites_e": {"Ni1": -0.09, "Ni2": -0.15, "Ge1": 0.17, "Ge2": 0.11}, "mean_basin_volumes_Å3": {"Ni": 11.2, "Cu": 11.6, "Ge": 12.9}}, "structure": {"cell": {"a": 3.895, "b": 6.331, "c": 11.551}, "sites": [["Ni", "4a", 0, 0, 0], ["Ni", "8h", 0, 0.0417, 0.3406], ["Cu", "4e", 0, 0.25, 0.8198], ["Ge", "4e", 0, 0.25, 0.1595], ["Ge", "4e", 0, 0.25, 0.5333]], "relaxed_in": "r²SCAN", "starting_structure": "a calculated one from the Alexandria database"}, "ground_state": {"method": "r²SCAN", "program": "our DFT code", "energy_above_hull_meV_per_atom": 111, "magnetic_order": "none"}, "run_times": {"this_property": ["Our DFT code, r²SCAN single point with Bader charges (12 atoms, 648 k-points): 32 s on 16 vCPUs (Intel Xeon)."]}}